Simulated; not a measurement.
{"formula": "V3Sb2", "space_group": "C2/m", "property": "magnetic moments under pressure", "method": {"name": "r²SCAN, from cells of slightly less and more volume with the shape and atoms relaxed, at 0 K", "program": "dft", "known_error": "In our tests of r²SCAN on three strongly magnetic metals, the net moment's fall with pressure was within 12% of the measured one in two of them, but three times too small in YFe₂, and in 29 crystals whose d ln m/d ln V was 1 or more, another meta-GGA found no magnetic order in half, and typically differed by a factor of two in the rest."}, "notes": ["r²SCAN can give V, Cr or Mn moments that are too large, or that the real metal lacks, and may then make it far too soft. In one test, on ten metals in which a third or more of the atoms were of those elements and had at least 1 μB, three bulk moduli were 24 to 43% below the measured ones, and the rest within 18%.", "The values leave out spin–orbit coupling.", "The remaining notes are on the crystal's structure and ground state.", "A non-collinear magnetic order, of which none was calculated, may be lower.", "r²SCAN can give a metal moments that are too large, or that the real one lacks, and can choose the wrong order.", "r²SCAN's large moments on V made several metals' volumes over 5% too large in our tests."], "caution": "The crystal's structure or ground state is in some doubt; see the notes after the results.", "structure": {"cell": {"a": 9.501, "b": 5.849, "c": 7.317, "beta": 112.95}, "sites": [["V", "4i", 0.0916, 0, 0.3485], ["V", "8j", 0.1462, 0.2472, 0.6767], ["Sb", "4i", 0.1646, 0, 0.0071], ["Sb", "4i", 0.3928, 0, 0.6665]], "relaxed_in": "r²SCAN", "starting_structure": "a calculated one from the Materials Project"}, "values": {"log_moment_slope_with_log_volume": 4.24, "hydrostatic_bulk_modulus_GPa": 61.2}, "ground_state": {"method": "r²SCAN", "program": "dft", "energy_above_hull_meV_per_atom": 36, "magnetic_order": "ferrimagnetic"}, "notes_on_the_results": {"notes": ["With 2% less and more volume (steps of 0.02 in ln V), and the shape and atoms relaxed, in the same magnetic order, the pressure changes by +1.15 and −1.30 GPa, which is a bulk modulus of 61.2 GPa. Each 1% of volume changes a by 0.25%, b by 0.50% and c by 0.27%, and the angles too.", "The integral of the spin density's size, which is 1.11 μB per atom, changes by −9.72% when squeezed and by +7.23% when stretched, so d ln m/d ln V is 4.24. The net moment changes by −0.200 and +0.133 μB per formula unit.", "The remaining notes are on the crystal's structure and ground state.", "The crystal's relaxation began in space group R-3m with 10 atoms in the primitive cell, and didn't keep that symmetry.", "Learned potentials relaxed some other structures of this formula and put them higher, and DFT didn't calculate them, so one may still be lower."]}, "run_times": {"this_property": ["r²SCAN relaxation in a fixed cell, 9 runs (10 atoms, 486 k-points, spin-polarised): from 38 s to 62 s (both of those: 4 steps) on 16 vCPUs (AMD EPYC), summing to 8.0 min."]}}